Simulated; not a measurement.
{"material": "RuAl(110) on OsO₂(110) (rutile structure)", "family": "metal films on ceramics with which they would react", "design": {"metal": "RuAl(110)", "substrate": "OsO2(110)"}, "interface": "RuAl(110) on OsO₂(110) (rutile structure)", "metal_structure": "caesium chloride", "model": "A clean film on a clean face, at 0 K. It is strained to a common cell with at least six of its atoms to a layer, and never to a smaller one or a multiple of that, even where the two lattices match, so it usually meets the face at many different sites. The work of adhesion is the work to part them, or twice the metal's surface energy if that is less. The contact angle follows from it by the Young–Dupré equation.", "method": "r²SCAN+rVV10 with PAW at 450 eV, in the DFT code. The learned potential PET-MAD searched for the face's reconstruction and the film's placing, and DFT relaxed the lowest that it found, with the ceramic's lower half held and the film's outer layers rigid. There is no dipole correction. Each material's crystal and surface energy, and an insulator's band edges, were calculated once beforehand, and aren't among this design's timed runs.", "check_against_measurements": {"summary": "This method failed its check. On 45 pairs that would react, changes in the work of adhesion were 1.3 J/m² from those of liquid drops, mostly read at second hand, where 0.45 was allowed and predicting none gives 0.94. Under half of the large changes had the right sign. The drops' works were divided by 0.78, for temperature. A real drop lies on the products of its reaction, while this film lies on the unreacted crystal. The angle was not scored, and the height and any barrier are unchecked.", "properties": {}}, "warnings": ["The film is perfectly ordered, and none of its elements is let gather at a face. Its contact angle is only formal."], "caution": "Some of these results are doubtful; see the notes after them.", "work_of_adhesion_J_per_m2": 2.71, "work_to_part_J_per_m2": 2.71, "work_to_part_before_sides_relax_J_per_m2": 3.76, "work_to_part_by_PET_MAD_J_per_m2": 2.1, "given_back_as_sides_relax_J_per_m2": {"film": 0.16, "ceramic": 0.9}, "contact_angle_degrees": 90, "metal_surface_energy_J_per_m2": 2.7, "ceramic_surface_energy_mean_of_both_faces_J_per_m2": 2.04, "first_layer_above_highest_ceramic_atom_angstrom": 1.36, "first_layer_to_nearest_ceramic_atom": {"Al–O": {"least_angstrom": 1.75, "mean_angstrom": 2.15, "film_atoms": 5, "film_atoms_near_the_least": 3, "near_means_within_angstrom": 0.35}, "Al–Os": {"least_angstrom": 2.74, "mean_angstrom": 3.01, "film_atoms": 5, "film_atoms_near_the_least": 2, "near_means_within_angstrom": 0.35}, "Ru–O": {"least_angstrom": 2.13, "mean_angstrom": 2.5, "film_atoms": 5, "film_atoms_near_the_least": 3, "near_means_within_angstrom": 0.35}, "Ru–Os": {"least_angstrom": 2.48, "mean_angstrom": 2.75, "film_atoms": 5, "film_atoms_near_the_least": 3, "near_means_within_angstrom": 0.35}}, "in_the_top_angstrom_of_a_cell_of_the_bare_face": "1 O", "area_angstrom2": 60.3, "film_principal_strains": [0.0066, -0.0445], "angle_as_laid_between_film_shortest_in_plane_bond_and_face_shortest_repeat_degrees": 29.4, "k_mesh": [4, 3, 1], "crystals": ["OsO₂ is indexed in P42/mnm, with a = 4.453 Å, c = 3.190 Å, as DFT relaxed it. It started from the Crystallography Open Database's entry 9007542, which PET-MAD relaxed first.", "RuAl is indexed in Pm-3m, with a = 2.977 Å, as DFT relaxed it. It started from the Crystallography Open Database's entry 1527371, which PET-MAD relaxed first."], "structure_relaxed_by_PET_MAD": {"cell_angstrom": [[-6.298, 3.19, 0.0], [-6.298, -6.381, 0.0], [0.0, 0.0, 27.489]], "elements": ["O", "O", "O", "Os", "Os", "Os", "Os", "Os", "Os", "O", "O", "O", "O", "O", "O", "O", "O", "O", "O", "O", "O", "Os", "Os", "Os", "Os", "Os", "Os", "O", "O", "O", "O", "O", "O", "O", "O", "O", "O", "O", "O", "Os", "Os", "Os", "Os", "Os", "Os", "O", "O", "O", "O", "O", "O", "O", "O", "O", "Al", "Al", "Al", "Al", "Al", "Ru", "Ru", "Ru", "Ru", "Ru", "Al", "Al", "Al", "Al", "Al", "Ru", "Ru", "Ru", "Ru", "Ru", "Al", "Al", "Al", "Al", "Al", "Ru", "Ru", "Ru", "Ru", "Ru", "Al", "Al", "Al", "Al", "Al", "Ru", "Ru", "Ru", "Ru", "Ru"], "positions_angstrom": [[-9.45, -3.189, 5.5], [-3.152, 0.001, 5.5], [-3.152, -3.189, 5.5], [-6.301, -3.189, 6.724], [-0.003, 0.001, 6.724], [-6.301, 0.001, 6.724], [-9.45, -1.594, 6.574], [-3.152, 1.596, 6.574], [-3.152, -1.594, 6.574], [-5.106, -4.784, 6.613], [-5.106, 1.596, 6.613], [-5.106, -1.594, 6.613], [-7.496, -1.594, 6.614], [-7.496, -4.784, 6.614], [-7.496, 1.596, 6.614], [-9.449, -3.189, 7.866], [-3.151, 0.001, 7.866], [-3.151, -3.189, 7.866], [-6.298, -3.19, 8.607], [-0.0, 0.0, 8.607], [-6.298, 0.0, 8.607], [-9.447, -3.19, 9.802], [-3.149, 0.0, 9.802], [-3.149, -3.19, 9.802], [-6.298, -1.595, 9.802], [-6.298, -4.786, 9.802], [-6.298, 1.595, 9.802], [-8.239, -1.595, 9.802], [-8.239, -4.786, 9.802], [-1.941, -1.595, 9.802], [-10.654, -1.595, 9.802], [-4.356, 1.595, 9.802], [-4.356, -1.595, 9.802], [-6.282, -3.198, 11.017], [0.008, -0.001, 11.018], [-6.303, 0.009, 11.077], [-9.434, -3.149, 11.71], [-3.192, -0.06, 11.732], [-3.179, -3.159, 11.789], [-6.337, -3.22, 13.052], [-0.02, -0.015, 13.134], [-6.348, -0.005, 13.2], [-9.432, -1.604, 12.955], [-3.163, 1.596, 12.794], [-3.227, -1.578, 13.002], [-5.1, -4.793, 12.995], [-5.104, 1.613, 12.984], [-5.166, -1.618, 13.052], [-7.497, -1.62, 12.881], [-7.53, -4.839, 12.859], [-7.552, 1.619, 13.076], [-9.245, -3.306, 14.089], [-3.178, 0.197, 14.212], [-3.524, -3.238, 14.272], [-14.742, -2.567, 15.708], [-18.574, -4.487, 15.632], [-22.452, -6.443, 15.764], [-19.78, -1.965, 15.628], [-17.397, -7.039, 15.609], [-12.333, -2.924, 15.499], [-16.019, -4.816, 15.71], [-19.834, -6.627, 15.461], [-17.362, -2.382, 15.582], [-21.033, -4.117, 15.513], [-19.218, -7.982, 17.722], [-16.703, -3.519, 17.771], [-20.476, -5.449, 17.733], [-17.956, -0.996, 17.732], [-15.424, -6.109, 17.76], [-14.161, -3.854, 17.756], [-17.952, -5.771, 17.732], [-15.43, -1.303, 17.748], [-19.223, -3.225, 17.768], [-23.003, -5.117, 17.725], [-14.803, -2.578, 19.884], [-18.582, -4.492, 19.884], [-22.36, -6.406, 19.884], [-19.841, -1.94, 19.884], [-17.322, -7.045, 19.884], [-12.284, -2.897, 19.884], [-16.063, -4.811, 19.884], [-19.841, -6.726, 19.884], [-17.322, -2.259, 19.884], [-21.101, -4.173, 19.884], [-19.212, -8.002, 21.989], [-16.692, -3.535, 21.989], [-20.471, -5.449, 21.989], [-17.952, -0.983, 21.989], [-15.433, -6.088, 21.989], [-14.173, -3.854, 21.989], [-17.952, -5.768, 21.989], [-15.433, -1.302, 21.989], [-19.212, -3.216, 21.989], [-22.99, -5.13, 21.989]]}, "structure_relaxed_by_DFT": {"cell_angstrom": [[-6.298, 3.19, 0.0], [-6.298, -6.381, 0.0], [0.0, 0.0, 27.489]], "elements": ["O", "O", "O", "Os", "Os", "Os", "Os", "Os", "Os", "O", "O", "O", "O", "O", "O", "O", "O", "O", "O", "O", "O", "Os", "Os", "Os", "Os", "Os", "Os", "O", "O", "O", "O", "O", "O", "O", "O", "O", "O", "O", "O", "Os", "Os", "Os", "Os", "Os", "Os", "O", "O", "O", "O", "O", "O", "O", "O", "O", "Al", "Al", "Al", "Al", "Al", "Ru", "Ru", "Ru", "Ru", "Ru", "Al", "Al", "Al", "Al", "Al", "Ru", "Ru", "Ru", "Ru", "Ru", "Al", "Al", "Al", "Al", "Al", "Ru", "Ru", "Ru", "Ru", "Ru", "Al", "Al", "Al", "Al", "Al", "Ru", "Ru", "Ru", "Ru", "Ru"], "positions_angstrom": [[-9.45, -3.189, 5.5], [-3.152, 0.001, 5.5], [-3.152, -3.189, 5.5], [-6.301, -3.189, 6.724], [-0.003, 0.001, 6.724], [-6.301, 0.001, 6.724], [-9.45, -1.594, 6.574], [-3.152, 1.596, 6.574], [-3.152, -1.594, 6.574], [-5.106, -4.784, 6.613], [-5.106, 1.596, 6.613], [-5.106, -1.594, 6.613], [-7.496, -1.594, 6.614], [-7.496, -4.784, 6.614], [-7.496, 1.596, 6.614], [-9.449, -3.189, 7.866], [-3.151, 0.001, 7.866], [-3.151, -3.189, 7.866], [-6.298, -3.19, 8.607], [-0.0, 0.0, 8.607], [-6.298, 0.0, 8.607], [-9.447, -3.19, 9.802], [-3.149, 0.0, 9.802], [-3.149, -3.19, 9.802], [-6.298, -1.595, 9.802], [-6.298, -4.786, 9.802], [-6.298, 1.595, 9.802], [-8.239, -1.595, 9.802], [-8.239, -4.786, 9.802], [-1.941, -1.595, 9.802], [-10.654, -1.595, 9.802], [-4.356, 1.595, 9.802], [-4.356, -1.595, 9.802], [-6.326, -3.19, 11.003], [0.02, -0.002, 11.003], [-6.304, -0.001, 11.052], [-9.466, -3.188, 11.678], [-3.167, -0.045, 11.738], [-3.169, -3.153, 11.742], [-6.316, -3.217, 13.116], [-0.042, 0.019, 13.113], [-6.327, -0.004, 13.202], [-9.466, -1.61, 12.847], [-3.19, 1.607, 12.835], [-3.178, -1.598, 12.967], [-5.11, -4.777, 12.895], [-5.137, 1.614, 12.96], [-5.13, -1.626, 13.056], [-7.515, -1.622, 12.954], [-7.545, -4.801, 12.884], [-7.524, 1.618, 13.05], [-9.482, -3.199, 13.999], [-3.035, 0.106, 14.185], [-3.349, -3.288, 14.207], [-14.465, -2.552, 15.58], [-18.305, -4.467, 15.552], [-22.09, -6.4, 15.754], [-19.576, -1.952, 15.557], [-17.123, -7.066, 15.582], [-12.074, -2.97, 15.517], [-15.793, -4.809, 15.701], [-19.512, -6.639, 15.514], [-17.135, -2.297, 15.473], [-20.748, -4.125, 15.471], [-18.948, -8.001, 17.723], [-16.444, -3.505, 17.729], [-20.22, -5.429, 17.721], [-17.676, -0.998, 17.722], [-15.155, -6.116, 17.728], [-13.919, -3.856, 17.691], [-17.682, -5.764, 17.689], [-15.155, -1.317, 17.681], [-18.948, -3.214, 17.685], [-22.741, -5.112, 17.682], [-14.542, -2.577, 19.83], [-18.32, -4.491, 19.83], [-22.099, -6.406, 19.83], [-19.58, -1.939, 19.83], [-17.061, -7.044, 19.83], [-12.023, -2.896, 19.83], [-15.801, -4.81, 19.83], [-19.58, -6.725, 19.83], [-17.061, -2.258, 19.83], [-20.839, -4.172, 19.83], [-18.95, -8.001, 21.935], [-16.431, -3.534, 21.935], [-20.21, -5.448, 21.935], [-17.691, -0.982, 21.935], [-15.172, -6.086, 21.935], [-13.912, -3.853, 21.935], [-17.69, -5.768, 21.935], [-15.171, -1.301, 21.935], [-18.95, -3.215, 21.935], [-22.729, -5.13, 21.935]]}, "notes_on_the_results": {"known_limit": "There is no Hubbard U, and no spin unless the metal is a magnet, so the oxide's metal ions at the cut face may be poorly described. ", "warnings": ["By PET-MAD's energies of known phases, these two would react, by 1.04 eV an atom. This is their contact before any new phase has grown."]}, "run_times": ["search of a film's placings with PET-MAD (94 atoms): 65 s on 16 vCPUs (Intel Xeon).", "r²SCAN+rVV10 relaxation of a slab, 5 runs (40 to 94 atoms): 38 to 591 s each on 16 vCPUs (Intel Xeon)."]}